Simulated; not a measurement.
{"title": "On fluorinated wurtzite ZnO(10-10), with 11.9 F per nm², SiI₄ hands one I to one Zn atom, and leaves with one of the surface's halogen atoms", "sort": "barrier of a ligand exchange", "process": "A model of a step in thermal atomic layer etching. Materials and reagents are varied systematically, so this pair needn't be a known or workable etch.", "equation": "F* + SiI₄ → I* + SiFI₃", "notation": "A star marks what is bound to the surface. Each gas is the one written molecule, though some would condense or form dimers, as those of Al and Ga do strongly.", "surface": "fluorinated wurtzite ZnO(10-10), with 11.9 F per nm². The reacting atom is one of the top Zn atoms, chosen for its bonds to F. It starts with 4 F and 1 O as neighbours, of which no F is terminal. Only paths that hand the ligand to that atom were searched.", "series": [{"series": "On fluorides and fluorinated surfaces, SiI₄ hands one I to a metal atom, and leaves with one of the surface's halogen atoms", "what_changes": "the surface", "here": "fluorinated wurtzite ZnO(10-10), with 11.9 F per nm²"}, {"series": "On fluorinated wurtzite ZnO(10-10), with 11.9 F per nm², a reagent hands one I to one Zn atom, and leaves with one of the surface's halogen atoms", "what_changes": "the reagent", "here": "SiI₄"}, {"series": "On fluorinated wurtzite ZnO(10-10), with 11.9 F per nm², SiL₄ hands one L to one Zn atom, and leaves with one of the surface's halogen atoms", "what_changes": "the ligand L", "here": "I"}], "method": {"slab": "The slab was cut from the bulk crystal, with 4 bilayers, of which the lowest 2 are held. Some of the top layer's O were each exchanged for two F, at places that were sought with the learned potential PET-MAD and ranked in r²SCAN+rVV10. That layer is an oxyfluoride, with about a quarter of the F below the surface. Its back has the same ending, which is held too. For this record DFT relaxed all but the 72 held atoms of the slab's 144 (Zn₆₄O₄₈F₃₂), in a periodic cell of 12.23 by 12.23 Å at 116° (1.34 nm²) that is 30 Å high.", "dft": "Plane-wave PAW DFT, with a cutoff of 570 eV (around which the plane waves fade out), the Γ point alone, Gaussian smearing of 0.02 eV and a dipole correction. Each gas is one molecule in a box, at the same cutoff. Structures were converged on r²SCAN+rVV10's own forces, to 0.03 eV/Å unless a doubt says otherwise, by our optimiser, in which a learned potential only chooses the next point. Each energy is then a single point with a search for lower electronic states, magnetic ones included. The values in HSE06-D3(BJ), rev-vdW-DF2 and RPBE are such single points on r²SCAN+rVV10's structures, and not those methods' own minima or saddles. RPBE has no dispersion term, so can put a state that dispersion binds, as it does a large adsorbed molecule, far too high.", "search": "Paths were searched with the potential PET-MAD (PET-MAD-S 1.6, learned from r²SCAN without spin), with D3(BJ) added. From 64 choices of reacting atoms it relaxed 203 poses with the bonds half made, tried to climb from 32 of them to saddles, and drove the bonds from 20 other starts, and found 29 paths, repeats included. The choices were of these sorts: Si goes to a bridging F of the same Zn atom; Si goes to a bridging F that isn't bonded to that Zn atom. 2 of the lowest paths were then tried in DFT. The record gives one that runs downhill from the gas if there is one, and otherwise the lowest, preferring those without side reactions. Each saddle has a negative curvature in DFT, and was followed down on both sides. A lower path, or another reaction altogether, may exist. Any barrier between the gas and the path's start wasn't searched for in DFT. Where a path's products lie above its saddle, it was ranked mostly by their energy in the potential. The potential also searched for deeper bound states, from about 30 starts in which the ligand had already passed. In r²SCAN+rVV10, none had a rise to the products over 0.1 eV above the path's largest.", "zero_point_terms": "They are harmonic, from the vibrations of 14 atoms at and around the reacting bonds, with all the others held.", "warnings": "The optimiser's points go through the program's interface for dynamics, which can warn of a trajectory's energy whenever the search jumps to an unrelated structure. A real change of electronic state at a given structure shows against its single point, and is then listed as a doubt."}, "known_errors": ["This sort missed our check against the temperatures at which chlorosilanes begin to exchange Cl for F on fluoride powders, which tests only an order. Over 14 cases, the path's highest point over the free reagent in r²SCAN+rVV10 put 16 of 22 like pairs (73%) in the measured order, where the mark was 75% and chance gives 50%. No other reagent or sort of surface was tested. Si(CH₃)₄, which doesn't react, lay above SiCl₄ on 5 of the 5 fluorides that have both values, where the mark was 5 of 6. No single step's measured barrier was found.", "A search with twice the effort and another seed led DFT to a highest saddle or a product over 0.1 eV lower in 8 of 28 repeated cases (by up to 1.19 eV), and to another sort of outcome in 3. On bare oxides alone, it found a lower one in 4 of 7. A finer k-mesh changed 14 cases' energies by 0.003 eV on average (0.4% of their mean size), and by at most 0.01.", "Molecules and crystals passed our check of the changes between like cases, against measured or tabulated enthalpies, which include the vibrations that these energies lack. r²SCAN+rVV10's mean errors, with their shares of the enthalpies' mean size, were 0.17 eV (5%) for 19 sublimations of halides, 0.10 eV (9%) for 13 gaseous dimers and adducts, 0.31 eV (33%) for 9 gas reactions that each exchange two to four F for Cl (half of it from InF₃ alone) and 0.33 eV (35%) for 4 reactions that form gaseous acetylacetonates. In the first two groups its values mostly lie above the enthalpies. On r²SCAN+rVV10's structures the four shares were 4, 8, 50 and 52% in HSE06-D3(BJ); 11, 10, 39 and 46% in rev-vdW-DF2; 43, 42, 41 and 53% in RPBE; 4, 5, 35 and 24% in ωB97M-V.", "Energies are electronic ones, extrapolated to no smearing, with no zero-point, thermal or entropy terms and no spin–orbit coupling. They hold for this slab and coverage, and the slab's size wasn't varied for this case."], "doubts": ["Some of these results are doubtful; see the notes after them."], "reacting_bonds": {"site_and_mechanism": "Si goes to a bridging F of the same Zn atom", "bonds_to_form": ["I149–Zn131", "Si145–F144"], "bonds_to_break": ["Si145–I149"], "bonds_free_to_break_or_stay": ["F144–Zn131", "F144–Zn133"]}, "outcome": "One saddle was found on the path. The step's largest rise is from the path's end to the products apart.", "values": [{"quantity": "barrier", "definition": "The energy of the saddle less that of the adsorbed complex. The path itself starts 0.11 eV above the latter, and no barrier between those two was calculated.", "eV": {"r²SCAN+rVV10": 0.27, "HSE06-D3(BJ)": 0.31, "rev-vdW-DF2": 0.31, "RPBE": 0.63}, "agreement": "The slab's 3 methods with dispersion span 0.04 eV, or 15% of r²SCAN+rVV10's value.", "zero_point_term_to_add_eV": {"r²SCAN+rVV10": -0.01}}, {"quantity": "saddle's energy from the gas", "definition": "The energy of the saddle less that of the reactants apart. It's negative where the saddle lies below the gas's level.", "eV": {"r²SCAN+rVV10": -0.44, "HSE06-D3(BJ)": -0.54, "rev-vdW-DF2": -0.2, "RPBE": 1.21}, "agreement": "The slab's 3 methods with dispersion agree on the sign, and span 0.34 eV, or 77% of r²SCAN+rVV10's value. RPBE, without dispersion, has the opposite sign to r²SCAN+rVV10.", "zero_point_term_to_add_eV": {"r²SCAN+rVV10": 0.0}}, {"quantity": "reverse barrier", "definition": "The energy of the saddle less that of the path's end.", "eV": {"r²SCAN+rVV10": 1.55, "HSE06-D3(BJ)": 1.59, "rev-vdW-DF2": 1.51, "RPBE": 1.75}, "agreement": "The slab's 3 methods with dispersion span 0.08 eV, or 5% of r²SCAN+rVV10's value.", "zero_point_term_to_add_eV": {"r²SCAN+rVV10": -0.02}}, {"quantity": "largest rise", "definition": "Each method's own largest rise from one state to a later one, between the reactants and the products, among the states that it calculated. In r²SCAN+rVV10 it's from the path's end to the products apart.", "eV": {"r²SCAN+rVV10": 0.62, "HSE06-D3(BJ)": 0.76, "rev-vdW-DF2": 0.42, "RPBE": 1.21}, "agreement": "The slab's 3 methods with dispersion span 0.34 eV, or 55% of r²SCAN+rVV10's value.", "zero_point_term_to_add_eV": {"r²SCAN+rVV10": -0.01}}, {"quantity": "adsorption energy", "definition": "The energy of the adsorbed complex less that of the reactants apart. It's negative where the gas binds, before it reacts. Only places near the reacting sites were searched.", "eV": {"r²SCAN+rVV10": -0.71, "HSE06-D3(BJ)": -0.85, "rev-vdW-DF2": -0.51, "RPBE": 0.58}, "agreement": "The slab's 3 methods with dispersion agree on the sign, and span 0.34 eV, or 48% of r²SCAN+rVV10's value. RPBE, without dispersion, has the opposite sign to r²SCAN+rVV10.", "zero_point_term_to_add_eV": {"r²SCAN+rVV10": 0.01}}, {"quantity": "reaction energy", "definition": "The energy of the products apart less that of the reactants apart. It's negative where the step releases energy. The surface after was relaxed from this path's end, and may not be in its lowest form.", "eV": {"r²SCAN+rVV10": -1.37, "HSE06-D3(BJ)": -1.37, "rev-vdW-DF2": -1.29, "RPBE": -1.08}, "agreement": "The slab's 3 methods with dispersion agree on the sign, and span 0.08 eV, or 6% of r²SCAN+rVV10's value. RPBE, without dispersion, has the same sign as r²SCAN+rVV10.", "zero_point_term_to_add_eV": {"r²SCAN+rVV10": 0.01}}, {"quantity": "reaction energy before anything leaves", "definition": "The energy of the path's end less that of the reactants apart.", "eV": {"r²SCAN+rVV10": -1.99, "HSE06-D3(BJ)": -2.13, "rev-vdW-DF2": -1.71, "RPBE": -0.54}, "agreement": "The slab's 3 methods with dispersion agree on the sign, and span 0.42 eV, or 21% of r²SCAN+rVV10's value. RPBE, without dispersion, has the same sign as r²SCAN+rVV10.", "zero_point_term_to_add_eV": {"r²SCAN+rVV10": 0.02}}, {"quantity": "desorption energy of what leaves", "definition": "The energy of the products apart less that of the path's end. It includes the surface's relaxation afterwards, and no barrier to it was searched for.", "eV": {"r²SCAN+rVV10": 0.62, "HSE06-D3(BJ)": 0.76, "rev-vdW-DF2": 0.42, "RPBE": -0.54}, "agreement": "The slab's 3 methods with dispersion agree on the sign, and span 0.34 eV, or 55% of r²SCAN+rVV10's value. RPBE, without dispersion, has the opposite sign to r²SCAN+rVV10.", "zero_point_term_to_add_eV": {"r²SCAN+rVV10": -0.01}}, {"quantity": "reaction energy once the surface has settled", "definition": "The same equation's energy, with the surface after in the lowest form that a separate search found for the ligand on that atom. It was relaxed by DFT, at a cutoff of 570 eV throughout, and no path to it was calculated. This record's doubts don't cover that form. r²SCAN+rVV10 chose that product, and in RPBE the path's own is lower.", "eV": {"r²SCAN+rVV10": -1.46, "rev-vdW-DF2": -1.34, "RPBE": -1.01, "HSE06-D3(BJ)": -1.49, "ωB97M-V": -1.45}, "agreement": "The slab's 4 methods with dispersion agree on the sign, and span 0.15 eV, or 10% of r²SCAN+rVV10's value. RPBE, without dispersion, has the same sign as r²SCAN+rVV10."}], "rate_constants": {"about": "log₁₀ of rates in s⁻¹ over one saddle at one site, by harmonic transition-state theory. Each takes its method's energies, and r²SCAN+rVV10's quantum vibrations of the atoms that the zero-point terms cover, with those under 50 cm⁻¹ raised to that. The spread is that of the methods with dispersion. It isn't the whole error, since tunnelling, other paths, anharmonic motion and the other atoms' entropy are left out. None is given where a barrier is too low for the theory, or from a molecule that the method binds by under 3kT. They haven't been checked against measurements, and aren't rates of growth or etching.", "tables": [{"of": "From the gas over the saddle. It's for a free site and an ideal gas at 1 Torr, and holds while adsorbed molecules mostly desorb again. None is given where they would mostly fill the site.", "rates": [{"celsius": 150, "log10_per_second": {"r²SCAN+rVV10": 4.1, "HSE06-D3(BJ)": null, "rev-vdW-DF2": 1.3, "RPBE": -15.5}}, {"celsius": 250, "log10_per_second": {"r²SCAN+rVV10": 3.3, "HSE06-D3(BJ)": 4.3, "rev-vdW-DF2": 1.0, "RPBE": -12.6}, "spread_in_decades": 3.3}, {"celsius": 350, "log10_per_second": {"r²SCAN+rVV10": 2.7, "HSE06-D3(BJ)": 3.6, "rev-vdW-DF2": 0.8, "RPBE": -10.5}, "spread_in_decades": 2.8}]}, {"of": "From the adsorbed complex over the saddle. The molecule can desorb instead, so this doesn't rank gases by how readily they react. Another stretch of the step rises by more than this barrier, so the whole step can be slower.", "rates": [{"celsius": 150, "log10_per_second": {"r²SCAN+rVV10": 9.1, "HSE06-D3(BJ)": 8.7, "rev-vdW-DF2": 8.7, "RPBE": null}, "spread_in_decades": 0.4}, {"celsius": 250, "log10_per_second": {"r²SCAN+rVV10": 9.7, "HSE06-D3(BJ)": 9.4, "rev-vdW-DF2": 9.4, "RPBE": null}, "spread_in_decades": 0.3}, {"celsius": 350, "log10_per_second": {"r²SCAN+rVV10": 10.1, "HSE06-D3(BJ)": 9.8, "rev-vdW-DF2": 9.9, "RPBE": null}, "spread_in_decades": 0.3}]}, {"of": "Backwards from the path's end over the saddle. The molecule can desorb instead, so this doesn't rank gases by how readily they react.", "rates": [{"celsius": 150, "log10_per_second": {"r²SCAN+rVV10": -6.0, "HSE06-D3(BJ)": -6.5, "rev-vdW-DF2": -5.5, "RPBE": null}, "spread_in_decades": 1.0}, {"celsius": 250, "log10_per_second": {"r²SCAN+rVV10": -2.5, "HSE06-D3(BJ)": -2.9, "rev-vdW-DF2": -2.1, "RPBE": null}, "spread_in_decades": 0.8}, {"celsius": 350, "log10_per_second": {"r²SCAN+rVV10": -0.2, "HSE06-D3(BJ)": -0.5, "rev-vdW-DF2": 0.2, "RPBE": null}, "spread_in_decades": 0.7}]}]}, "states": {"about": "All of these are r²SCAN+rVV10's, unless a key names another method. An atom's number is its place in the cell, and a bonded neighbour is any atom within about 1.3 times the sum of the covalent radii, which at a saddle can be a mere contact. Energies count from the surface before the step, with any arriving gas far away. An imaginary wavenumber is from DFT's curvature along a direction that the optimiser's model gave, so its size is a lower limit. A slab's gap and edges are those of the whole thin slab at its k-points, surface states and underside included, so they aren't the material's own. Where a molecule has no bound empty level, its LUMO is a state of its box. The dipole is the whole cell's, and is positive where its positive end is on top.", "in_order": [{"state": "the surface before the step", "is": "a minimum", "lengths_Å": {"F144–Zn131": 1.94, "F144–Zn133": 1.94}, "bonded_neighbours_Å": {"Zn131": "F139 1.92, F144 1.94, F122 2.08, F107 2.23, O117 2.01", "Zn133": "O125 1.90, O117 2.09, F144 1.94, F138 1.95", "F144": "Zn131 1.94, Zn133 1.94"}, "bader_charges_e": {"Zn131": 1.46, "Zn133": 1.41, "F144": -0.74}, "gap_eV": {"r²SCAN+rVV10": 1.79, "HSE06-D3(BJ)": 3.08}, "band_edges_from_the_vacuum_eV": {"r²SCAN+rVV10": {"highest_filled": -7.93, "lowest_empty": -6.14}, "HSE06-D3(BJ)": {"highest_filled": -8.88, "lowest_empty": -5.8}}, "dipole_e_Å": -0.04}, {"state": "the arriving gas", "is": "a molecule of SiI₄", "lengths_Å": {"Si145–I149": 2.44}, "bonded_neighbours_Å": {"Si145": "I149 2.44, I146 2.44, I147 2.44, I148 2.44", "I149": "Si145 2.44"}, "bader_charges_e": {"Si145": 2.04, "I149": -0.51}, "homo_lumo_gap_eV": {"r²SCAN+rVV10": 3.63, "HSE06-D3(BJ)": 4.26}}, {"state": "the adsorbed complex", "is": "a minimum off the path, the lowest that was found with the gas whole, which may lie at another site", "energy_eV": -0.71, "lengths_Å": {"Si145–I149": 2.44, "I146–Zn131": 3.66, "I147–Zn135": 3.7}, "bonded_neighbours_Å": {"Zn131": "F144 1.93, F139 1.93, F122 2.09, F107 2.23, O117 2.02", "Zn135": "O127 1.90, O119 2.11, F142 1.95, F137 1.95", "Si145": "I148 2.44, I147 2.44, I149 2.44, I146 2.45", "I146": "Si145 2.45", "I147": "Si145 2.44", "I149": "Si145 2.44"}, "bader_charges_e": {"Zn131": 1.45, "Zn135": 1.41, "Si145": 2.01, "I146": -0.45, "I147": -0.46, "I149": -0.47, "sum over the atoms from the gas": 0.14}, "gap_eV": {"r²SCAN+rVV10": 1.23, "HSE06-D3(BJ)": 1.96}, "dipole_e_Å": 0.26}, {"state": "the path's start", "is": "a minimum", "energy_eV": -0.6, "lengths_Å": {"I149–Zn131": 3.34, "Si145–F144": 3.03, "Si145–I149": 2.48, "F144–Zn131": 1.94, "F144–Zn133": 1.94}}, {"state": "the saddle", "is": "a saddle", "energy_eV": -0.44, "lengths_Å": {"I149–Zn131": 2.95, "Si145–F144": 2.1, "Si145–I149": 2.56, "F144–Zn131": 2.07, "F144–Zn133": 2.04}, "angles_deg": {"Si145–I149–Zn131": 78, "F144–Zn131–I149": 69, "I149–Si145–F144": 77, "Zn131–F144–Si145": 113, "Zn133–F144–Si145": 131}, "imaginary_wavenumber_per_cm": 53, "bonded_neighbours_Å": {"Zn131": "F139 1.94, F144 2.07, F122 2.11, F107 2.19, O117 2.02, I149 2.95", "Zn133": "O125 1.89, O117 2.04, F138 1.93, F144 2.04", "F144": "Zn133 2.04, Zn131 2.07, Si145 2.10", "Si145": "F144 2.10, I146 2.46, I148 2.47, I147 2.50, I149 2.56", "I149": "Si145 2.56, Zn131 2.95"}, "bader_charges_e": {"Zn131": 1.4, "Zn133": 1.39, "F144": -0.83, "Si145": 1.97, "I149": -0.38}, "gap_eV": {"r²SCAN+rVV10": 0.81, "HSE06-D3(BJ)": 1.52}, "dipole_e_Å": 0.04}, {"state": "the path's end", "is": "a minimum", "energy_eV": -1.99, "lengths_Å": {"I149–Zn131": 2.62, "Si145–F144": 1.61, "Si145–I149": 4.48, "F144–Zn131": 3.78, "F144–Zn133": 4.54}, "bonded_neighbours_Å": {"Zn131": "F139 1.95, F122 2.07, F107 2.16, O117 2.02, I149 2.62", "Zn133": "O125 1.90, O117 2.11, F138 1.97, I149 2.59", "F144": "Si145 1.61", "Si145": "F144 1.61, I148 2.42, I147 2.42, I146 2.42", "I149": "Zn133 2.59, Zn131 2.62"}, "bader_charges_e": {"Zn131": 1.3, "Zn133": 1.25, "F144": -0.88, "Si145": 2.46, "I149": -0.38}, "gap_eV": {"r²SCAN+rVV10": 1.3, "HSE06-D3(BJ)": 2.05}, "dipole_e_Å": 0.35, "other_bonds_since_the_reactants": "Zn133–I149 formed"}, {"state": "the surface after the step", "is": "a minimum", "lengths_Å": {"I149–Zn131": 2.61}, "bonded_neighbours_Å": {"Zn131": "F139 1.95, F122 2.09, F107 2.17, O117 2.02, I149 2.61", "Zn133": "O125 1.90, O117 2.11, F138 1.96, I149 2.58", "I149": "Zn133 2.58, Zn131 2.61"}, "bader_charges_e": {"Zn131": 1.3, "Zn133": 1.25, "I149": -0.37}, "gap_eV": {"r²SCAN+rVV10": 1.72, "HSE06-D3(BJ)": 2.52}, "band_edges_from_the_vacuum_eV": {"r²SCAN+rVV10": {"highest_filled": -7.66, "lowest_empty": -5.95}, "HSE06-D3(BJ)": {"highest_filled": -8.15, "lowest_empty": -5.63}}, "dipole_e_Å": 0.1, "other_bonds_since_the_reactants": "Zn133–I149 formed"}, {"state": "the leaving gas", "is": "a molecule of SiI₃F", "lengths_Å": {"Si145–F144": 1.58}, "bonded_neighbours_Å": {"F144": "Si145 1.58", "Si145": "F144 1.58, I146 2.42, I148 2.42, I147 2.42"}, "bader_charges_e": {"F144": -0.87, "Si145": 2.5}, "homo_lumo_gap_eV": {"r²SCAN+rVV10": 4.15, "HSE06-D3(BJ)": 4.78}}]}, "structures": {"about": "Positions in Å of the reacting groups and the atoms that hold them, with the vacuum along +z. The minima and saddles are r²SCAN+rVV10's. The slab is periodic in its plane, so two bonded atoms may be printed a cell apart.", "the path's start": "F107 -1.07 4.85 15.82; O117 0.62 7.16 16.32; F122 1.85 4.46 16.82; O125 3.71 7.18 17.04; Zn131 0.20 5.57 17.51; Zn133 2.05 7.90 17.64; F138 2.51 9.67 18.27; F139 -0.94 4.17 18.21; F144 1.43 6.43 18.74; Si145 0.30 6.29 21.55; I146 2.12 7.91 21.61; I147 -0.76 6.21 23.74; I148 1.11 4.05 21.01; I149 -1.45 7.08 19.99", "the saddle": "F107 -1.08 4.90 15.79; O117 0.65 7.18 16.35; F122 1.77 4.51 16.72; O125 3.70 7.19 17.02; Zn131 0.13 5.59 17.48; Zn133 2.06 7.94 17.61; F138 2.43 9.72 18.24; F139 -0.98 4.14 18.17; F144 1.63 6.28 18.72; Si145 1.17 6.09 20.76; I146 3.01 7.70 21.00; I147 0.35 5.89 23.11; I148 1.78 3.74 20.29; I149 -0.99 7.06 19.77", "the path's end": "F107 -1.08 4.82 15.82; O117 0.65 7.13 16.26; F122 1.77 4.53 16.82; O125 3.59 7.22 17.08; Zn131 0.11 5.59 17.45; Zn133 1.96 7.99 17.67; F138 2.55 9.77 18.29; F139 -0.95 4.16 18.24; F144 2.99 3.84 19.18; Si145 3.30 3.96 20.76; I146 4.34 6.13 21.04; I147 1.14 3.78 21.84; I148 4.70 2.13 21.48; I149 0.39 7.14 19.54"}, "notes_on_the_results": {"doubts": ["This path leaves the surface 0.09 eV above its lowest form, so its reaction energy, and any rise to its products, overstate what the exchange has to cost."]}, "run_times": ["search for a molecule's low forms with the learned potential OrbMol-v2, 2 runs (5 atoms): 11 to 13 s each on 8 vCPUs (AMD EPYC).", "search for the step's paths with the learned potential PET-MAD and D3(BJ) (149 atoms): 5,937 s on 16 vCPUs (AMD EPYC).", "r²SCAN+rVV10 relaxation, with the learned potential PET-MAD choosing the steps, 11 runs (144 to 149 atoms): 44 to 224 s each on 16 vCPUs (AMD EPYC, Intel Xeon).", "r²SCAN+rVV10 single point, with a search for lower electronic states, 14 runs (144 to 149 atoms): 83 to 315 s each on 16 vCPUs (AMD EPYC, AMD EPYC 9755, Intel Xeon).", "r²SCAN+rVV10 relaxation of a molecule in the DFT code, with the learned potential PET-MAD choosing the steps, 3 runs (5 atoms): 17 to 49 s each on 8 vCPUs (AMD EPYC, Intel Xeon).", "r²SCAN+rVV10 single point of a molecule in the DFT code, with a search for lower electronic states, 5 runs (5 atoms): 21 to 94 s each on 8 vCPUs (AMD EPYC, Intel Xeon).", "r²SCAN+rVV10 search for saddles and their ends in the DFT code, with the learned potential PET-MAD choosing the steps (149 atoms): 1,818 s on 16 vCPUs (Intel Xeon).", "rev-vdW-DF2 single point of a molecule in the DFT code, with a search for lower electronic states, 4 runs (5 atoms): 13 to 25 s each on 8 vCPUs (AMD EPYC).", "RPBE single point of a molecule in the DFT code, with a search for lower electronic states, 4 runs (5 atoms): 8 to 13 s each on 8 vCPUs (AMD EPYC).", "HSE06-D3(BJ) single point of a molecule in the DFT code, with a search for lower electronic states, 3 runs (5 atoms): 11 to 17 s each on one H200.", "HSE06-D3(BJ) single point of a molecule in the DFT code, with a search for lower electronic states (5 atoms): 26 s on 8 vCPUs (AMD EPYC).", "rev-vdW-DF2 single point, with a search for lower electronic states, 3 runs (144 atoms): 48 to 74 s each on 16 vCPUs (AMD EPYC).", "RPBE single point, with a search for lower electronic states, 3 runs (144 atoms): 33 to 76 s each on 16 vCPUs (AMD EPYC).", "HSE06-D3(BJ) single point, with a search for lower electronic states (144 atoms): 15 s on one H100.", "rev-vdW-DF2 single points on 4 structures in the DFT code, with a search for lower electronic states (149 atoms): 442 s on 16 vCPUs (AMD EPYC).", "RPBE single points on 4 structures in the DFT code, with a search for lower electronic states (149 atoms): 193 s on 16 vCPUs (AMD EPYC).", "HSE06-D3(BJ) single points on 4 structures in the DFT code, with a search for lower electronic states (149 atoms): 92 s on one H100.", "r²SCAN+rVV10 force constants by finite differences in the DFT code, 5 runs (144 to 149 atoms): 589 to 3,432 s each on 16 vCPUs (AMD EPYC, Intel Xeon).", "r²SCAN+rVV10 force constants by finite differences in the DFT code, 2 runs (5 atoms): 80 to 96 s each on 8 vCPUs (AMD EPYC).", "search for bound states with the learned potential PET-MAD and D3(BJ) (149 atoms): 300 s on 16 vCPUs (AMD EPYC).", "HSE06-D3(BJ) single point, with a search for lower electronic states, 2 runs (144 atoms): 15 to 17 s each on one H200.", "ωB97M-V single point, with a search for lower electronic states (144 atoms): 29 s on one H200.", "search for low forms with the learned potential PET-MAD and D3(BJ) (144 atoms): 805 s on 16 vCPUs (Intel Xeon).", "ωB97M-V single point, with a search for lower electronic states (144 atoms): 36 s on one H100.", "r²SCAN+rVV10 relaxation of a molecule in the DFT code, with the learned potential OrbMol-v2 choosing the steps, 2 runs (5 atoms): 15 to 18 s each on 16 vCPUs (AMD EPYC).", "ωB97M-V single point of a molecule in the DFT code, with a search for lower electronic states, 2 runs (5 atoms): 18 to 20 s each on one H200."]}